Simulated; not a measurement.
{"formula": "Ca2Ir4Ga3Ge", "space_group": "P-4m2", "property": "orbital make-up of the electronic states", "method": {"name": "r²SCAN, with Löwdin's projections of the states", "program": "our DFT code", "known_error": "In our tests on 61 crystals, our DFT code and VASP agreed within 0.05 eV on a centre and 1 point on a share nine times in ten, but another choice of orbitals often changes a share by 10 to 60% of itself, and typically moves a centre by 0.1 eV, or by 0.3 for an early metal's d and 0.7 for a metal's p."}, "notes": ["Our DFT code projects the states on free atoms' orbitals, made orthogonal by Löwdin's method, and our own script averages over energy, so counts and shares are approximate.", "A shell's centre is the mean energy of the middle 80% of its filled states, over all its element's atoms, and its marks are the means around their 10% and 90% points. Its count includes its share of the bonds, so a formally empty shell has one too.", "Energies are from the Fermi level, and states are counted down to −12 eV, or −17 for Ga 4s, Ga 4p, Ge 4s and Ge 4p. A shell may have gaps between its marks, so its centre is a mean and needn't be a level. Weight in a distant band can pull a mark far out, and the centre too.", "Densities of states are of both spins, and are converged to about 5%, except beside narrow peaks and in dips. Those at the Fermi level are averaged over about 0.1 eV, so beside a steep edge they take in its tail.", "The rest of the states lies in shells that aren't named, such as most elements' outer s, or in no orbital, as between the atoms. Most metals' empty p shells aren't projected on, so their neighbours' counts and shares take in part of that weight.", "The empty d shell of Ca is projected on for the shares, and not for the counts.", "The d shell of Ca is wide enough to take in part of the neighbours' states, so its weight at the Fermi level can be too high.", "These states are calculated without spin–orbit coupling, which would split Ir 5d."], "structure": {"cell": {"a": 4.286, "c": 9.918}, "sites": [["Ca", "2g", 0, 0.5, 0.2355], ["Ir", "1a", 0, 0, 0], ["Ir", "1b", 0.5, 0.5, 0], ["Ir", "2g", 0, 0.5, 0.6242], ["Ga", "1c", 0.5, 0.5, 0.5], ["Ga", "2g", 0, 0.5, 0.8739], ["Ge", "1d", 0, 0, 0.5]], "relaxed_in": "r²SCAN", "starting_structure": "a calculated one from the Alexandria database"}, "values": {"filled_shells": {"Ir 5d": {"electrons_per_atom": 8.2, "centre_eV": -2.57, "lower_mark_eV": -4.8, "upper_mark_eV": -1.1}, "Ga 4s": {"electrons_per_atom": 1.3, "centre_eV": -7.09, "lower_mark_eV": -8.8, "upper_mark_eV": -2.8}, "Ga 4p": {"electrons_per_atom": 2.3, "centre_eV": -3.43, "lower_mark_eV": -6.4, "upper_mark_eV": -0.9}, "Ge 4s": {"electrons_per_atom": 1.4, "centre_eV": -9.37, "lower_mark_eV": -11.0, "upper_mark_eV": -3.7}, "Ge 4p": {"electrons_per_atom": 2.7, "centre_eV": -4.17, "lower_mark_eV": -7.1, "upper_mark_eV": -1.0}}, "states_at_the_fermi_level_per_eV_per_atom": 0.39, "mean_states_per_eV_per_atom_in_ranges_from_the_fermi_level": {"−1.5 to 0 eV": 0.61, "−0.3 to 0 eV": 0.36, "0 to 0.3 eV": 0.41, "0 to 1.5 eV": 0.38}, "shares_at_the_fermi_level_percent": {"Ir 5d": 40, "Ga 4p": 25, "Ca 3d": 11, "Ge 4p": 9, "Ga 4s": 4, "Ge 4s": 1, "the rest": 9}, "states_at_the_fermi_level_per_eV_per_atom_of_its_element": {"Ca 3d": 0.21, "Ir 5d": 0.39, "Ga 4s": 0.058, "Ga 4p": 0.32, "Ge 4s": 0.044, "Ge 4p": 0.37}}, "ground_state": {"method": "r²SCAN", "program": "our DFT code", "energy_above_hull_meV_per_atom": 45, "magnetic_order": "none"}, "notes_on_the_results": {"notes": ["Within 1.5 eV of the Fermi level the density of states, per eV and atom and averaged over about 0.1 eV, is highest (1.13) at −1.45 eV. Within 1.5 eV of the Fermi level it is lowest (0.35) at +0.70 eV."]}, "run_times": {"this_property": ["Our DFT code, r²SCAN single point with density of states, 2 runs (10 atoms, 256 k-points, 1,575-point k-mesh for the density of states): 31 to 32 s each on 16 vCPUs (AMD EPYC).", "Of these, the runs added for the analysis of the shells (methods run: r²SCAN) used 8.5 vCPU-minutes.", "Of these, the runs added for the analysis of the Fermi level (methods run: r²SCAN) used 8.3 vCPU-minutes.", "A calculation may also rest on runs that weren't added for it."]}}